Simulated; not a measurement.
{"formula": "Ti3Se4", "space_group": "P6_3/m", "property": "vacancy", "of": {"defect": "Se vacancy", "charge": 0}, "method": {"name": "r²SCAN supercell, relaxed in a fixed cell", "program": "dft", "known_error": "In 25 pure metals the vacancy's energy was 0.3 eV from the measured one on average and up to 1.1 eV off; no alloy or metallic compound was checked, and of magnetic compounds only two oxides, whose O vacancies were 0.3 and 0.9 eV too high."}, "notes": ["An element's sites are numbered in the order in which the structure lists them.", "The remaining notes are on the crystal's structure and ground state.", "Without a U, r²SCAN can turn an insulating sulfide or selenide with moments into a metal, as r²SCAN did GaV₄S₈ in our tests, though most such metals had no gap in HSE06 either."], "caution": "The crystal's structure or ground state is in some doubt; see the notes after the results.", "structure": {"cell": {"a": 9.889, "c": 3.606}, "sites": [["Ti", "6h", 0.4881, 0.1278, 0.25], ["Se", "2c", "1/3", "2/3", 0.25], ["Se", "6h", 0.3506, 0.3018, 0.25]], "relaxed_in": "r²SCAN", "starting_structure": "a calculated one from the Materials Project"}, "values": {"formation_energy_with_its_atom_put_in_its_element_eV": null, "element_as": null, "change_of_net_moment_muB": null}, "ground_state": {"method": "r²SCAN", "program": "dft", "energy_above_hull_meV_per_atom": 0, "magnetic_order": "ferrimagnetic", "kind_of_order_is_decided_in_this_method": false}, "notes_on_the_results": {"notes": ["Its energy isn't settled. It changes the moments of atoms over 5.2 Å away by up to 0.7 μB, so the supercell has left the crystal's magnetic state. In a supercell of 56 atoms that repeats every 9.9 Å, the calculation gave 3.64 eV for the vacancy on Se1, against trigonal Se (space group P3_121). A lone vacancy's energy in this crystal may be very different, so nothing here counts as a value. A learned potential (PET-OMat) gave DFT its first guess.", "The remaining notes are on the crystal's structure and ground state.", "Only some starts reach its moments, and DFT often gives such a metal moments that the real one lacks, so this one's may not be real.", "In its magnetic order, a distortion strains the crystal by up to 0.3% and shifts atoms by up to 0.02 Å, which is averaged out in the structure that is given."]}, "run_times": {"this_property": ["The learned potential PET-OMat, relaxations of a supercell with a vacancy (55 atoms, 4 defect positions): 32 s on 16 vCPUs (AMD EPYC).", "r²SCAN relaxation in a fixed cell, 3 runs (16 k-points, spin-polarised): from 24 min (55 atoms, 4 steps) to 50 min (56 atoms, 5 steps) on 16 vCPUs, summing to 1.7 h.", "r²SCAN relaxation in a fixed cell, 2 runs (55 atoms, 16 k-points, spin-polarised): 39 min (5 steps) and 72 min (7 steps) on 32 vCPUs (AMD EPYC).", "r²SCAN relaxation in a fixed cell, with its SCF unconverged, 2 runs (55 atoms, 16 k-points, spin-polarised): 14 to 15 min each on 16 vCPUs (AMD EPYC).", "r²SCAN single point, 7 runs (spin-polarised): from 28 s (14 atoms, 64 k-points) to 12 min (55 atoms, 16 k-points) on 16 vCPUs, summing to 40 min.", "r²SCAN single point (55 atoms, 126 k-points, spin-polarised): 24 min on 32 vCPUs (AMD EPYC).", "Together these used 117 vCPU-hours.", "Its runs, timed or not, include those on the perfect crystal, but not any shared ones behind its element's energy."]}}